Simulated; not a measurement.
{"formula": "ZnAl4O7", "space_group": "C2/c", "property": "Seebeck coefficient against doping and temperature", "of": {"carriers": "electrons"}, "method": {"name": "Boltzmann equation at a constant relaxation time, on r²SCAN's bands with spin–orbit coupling", "program": "The DFT code and BoltzTraP2 26.3.1", "known_error": "In our only tests with gaps over 1 eV in r²SCAN, on three oxides and TiCoSb, whose gaps reach 2.2 eV, it fell short of all 14 measured coefficients, typically by a third."}, "notes": ["BoltzTraP2 interpolated the bands from 108 k-points that symmetry leaves distinct, and misses further points near the edges by about 2 meV.", "Each mass is that of one parabolic band with as many electrons and the same conductivity or Seebeck coefficient.", "The values without an axis are for grains of all orientations side by side. In so low a symmetry the axes are the conductivity's principal ones, which are found anew at each doping and temperature.", "While one sign of carrier conducts, the coefficient depends on how the relaxation time changes with energy, and not on its length. The second set of values has scattering in proportion to the density of states, which in doped crystals missed measurements by more, nearly always falling short, and sometimes had the wrong sign.", "The highest power factor is sought among the dopings of 10¹⁷ to 10²¹ per cm³ that give the coefficient the carriers' own sign, and leave the Fermi level within 0.5 eV of the gap.", "Doping only moves the Fermi level in the static crystal's bands, which is crude at 10²¹ per cm³. Phonon drag and polarons are left out, and whether the crystal can be so doped or so heated isn't calculated.", "The remaining notes are on the crystal's structure and ground state.", "The gap in r²SCAN is typically 20 to 30% too narrow, by our tests."], "caution": "Some of these results are doubtful; see the notes after them.", "structure": {"cell": {"a": 12.597, "b": 8.923, "c": 5.134, "beta": 109.3}, "sites": [["Zn", "4e", 0, 0.18, 0.25], ["Al", "8f", 0.1127, 0.4368, 0.6646], ["Al", "8f", 0.1564, 0.087, 0.8236], ["O", "4e", 0, 0.4706, 0.25], ["O", "8f", 0.108, 0.2434, 0.61], ["O", "8f", 0.1091, 0.0705, 0.1068], ["O", "8f", 0.1957, 0.4419, 0.0324]], "relaxed_in": "r²SCAN", "starting_structure": "a guess, made by putting other elements into another crystal's structure, and relaxing or resizing it with learned potentials"}, "values": {"net_doping_per_cm3": [1e+18, 1e+19, 1e+20, 1e+21], "seebeck_coefficient_microvolt_per_K": {"300 K": [-380, -192, -58, null], "600 K": [-470, -276, -108, null], "900 K": [-524, -328, -148, null]}, "seebeck_coefficient_with_scattering_by_density_of_states_microvolt_per_K": {"300 K": [-331, -150, -36, null], "600 K": [-422, -230, -74, null], "900 K": [-474, -279, -107, null]}, "seebeck_coefficient_by_axis_microvolt_per_K": {"best conducting": {"300 K": [-380, -192, -58, null], "600 K": [-470, -276, -108, null], "900 K": [-524, -328, -148, null]}, "second": {"300 K": [-381, -192, -58, null], "600 K": [-471, -276, -109, null], "900 K": [-525, -329, -149, null]}, "third": {"300 K": [-380, -192, -58, null], "600 K": [-470, -276, -108, null], "900 K": [-524, -328, -148, null]}}, "conductivity_over_relaxation_time_1e18_per_ohm_m_s": {"300 K": [0.067, 0.66, 6.3, null], "600 K": [0.065, 0.65, 6.2, null], "900 K": [0.064, 0.63, 6.2, null]}, "conductivity_over_relaxation_time_by_axis_1e18_per_ohm_m_s": {"best conducting": {"300 K": [0.07, 0.7, 6.6, null], "600 K": [0.068, 0.68, 6.5, null], "900 K": [0.066, 0.66, 6.4, null]}, "second": {"300 K": [0.066, 0.66, 6.3, null], "600 K": [0.065, 0.64, 6.2, null], "900 K": [0.063, 0.63, 6.1, null]}, "third": {"300 K": [0.064, 0.64, 6.1, null], "600 K": [0.063, 0.62, 6.0, null], "900 K": [0.061, 0.61, 5.9, null]}}, "fermi_level_above_the_conduction_band_bottom_eV": {"300 K": [-0.05, 0.02, 0.18, null], "600 K": [-0.15, -0.02, 0.17, null], "900 K": [-0.28, -0.09, 0.15, null]}, "conductivity_mass_in_electron_masses": {"300 K": [0.42, 0.42, 0.45, null], "600 K": [0.43, 0.43, 0.45, null], "900 K": [0.44, 0.45, 0.46, null]}, "seebeck_mass_in_electron_masses": {"300 K": [0.41, 0.42, 0.42, null], "600 K": [0.42, 0.42, 0.43, null], "900 K": [0.42, 0.42, 0.43, null]}, "highest_power_factor_over_relaxation_time_1e10_W_per_m_K2_s": {"300 K": 2.7, "600 K": 7.5, "900 K": 14}, "doping_at_that_power_factor_per_cm3": {"300 K": 2e+19, "600 K": 7e+19, "900 K": 1e+20}, "seebeck_coefficient_at_that_power_factor_microvolt_per_K": {"300 K": -130, "600 K": -132, "900 K": -131}, "gap_of_these_bands_eV": 4.69}, "ground_state": {"method": "r²SCAN", "program": "dft", "energy_above_hull_meV_per_atom": 88, "magnetic_order": "none"}, "notes_on_the_results": {"notes": ["The bands have a gap of 4.69 eV, against a gap of 4.70 eV without spin–orbit coupling.", "Within 0.3 eV of their bottom, the conduction bands have minima at Γ (one valley).", "A null Seebeck coefficient at one doping is where the Fermi level would lie over 0.5 eV beyond the gap, which wasn't calculated."]}, "run_times": {"this_property": ["r²SCAN+SOC single point with band energies, 3 runs (24 atoms, 36 k-points): from 14 s (bands at 32 k-points) to 28 s (bands at 68 k-points) on 16 vCPUs (AMD EPYC), summing to 66 s.", "BoltzTraP2, band interpolation and Boltzmann transport (24 atoms, 14 bands, 108 irreducible k-points): 7 s on 4 vCPUs (AMD EPYC).", "BoltzTraP2, band interpolation and search for valleys (24 atoms, 14 bands, 108 irreducible k-points): 3 s on 4 vCPUs (AMD EPYC).", "Together these used 18 vCPU-minutes."]}}